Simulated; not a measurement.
{"formula": "CH10AlFN2O6P2", "space_group": "Cmcm", "property": "point defect", "of": {"defect": "S on F's site"}, "method": {"name": "r²SCAN+rVV10 supercell at one k-point, searched from several starting structures in PBEsol, relaxed in VASP, given its energies by single points in our DFT code, corrected for its size, and set against HSE06's band edges", "program": "VASP 6.6.1 for the supercells' structures, with our DFT code for their energies, our DFT code for the band edges and the permittivity, and pydefect 0.10.1 for the correction", "known_error": "Twenty-four acceptors' levels were 0.26 eV from measured ones on average, and mostly too deep; formation energies were 0.5 eV off for Schottky and Frenkel pairs, nearly all in halides, and a like calculation of neutral oxygen vacancies was 0.8 eV off. All those tests but the oxygen vacancies' had VASP's energies for the supercells, and not our DFT code's. The cells weren't relaxed again in our DFT code, which would usually change the energies only slightly. A capture's relaxation and emission peak are more sensitive to that."}, "notes": ["Charges from +3 to −1 were calculated, in a supercell of 92 atoms whose images lie 9.1 Å apart. There, at one mean-value k-point, away from Γ, VASP relaxed 14 defect structures with PBEsol, and then, with r²SCAN+rVV10, the best at each charge that the defect held. A relaxation stops, often at its first step in the second functional, once it is predicted to gain under 4 meV more in the first or 8 meV in the second, and that gain is counted. One that runs out of steps may have up to 50 meV left. The size correction (after Kumagai and Oba) uses a static permittivity of 4.6 to 5.6 by axis.", "The remaining notes are on the crystal's structure and ground state.", "The gap in r²SCAN+rVV10 is typically 20 to 30% too narrow, by our tests."], "values": {"host_band_gap_eV": 7.34, "stable_charges": null, "transition_levels": [{"charges": "+3/+2", "above_valence_band_eV": null, "below_conduction_band_eV": null}, {"charges": "+2/+1", "above_valence_band_eV": null, "below_conduction_band_eV": null}, {"charges": "+1/0", "above_valence_band_eV": 2.08, "below_conduction_band_eV": 5.26}, {"charges": "0/-1", "above_valence_band_eV": 3.59, "below_conduction_band_eV": 3.75}], "formation_energy_with_fermi_level_at_valence_band_top_eV": {"+3": null, "+2": 0.08, "+1": null, "0": 3.22, "-1": 6.81}, "formation_energy_with_fermi_level_in_mid_gap_eV": 3.14, "growth_for_these_energies": {"chemical_potentials_from_elements_at_0_K_eV": {"S": -0.4, "F": -3.79}, "in_equilibrium_with": ["elemental C", "N₂ gas at 1000 K and 1 bar", "solid NH₄AlF₄ from the Materials Project", "solid AlF₃ from the Materials Project", "solid AlPO₄ from the Materials Project", "solid AlP₃O₉ from the Materials Project", "solid (NH₄)₂P₂S₆ from our own calculations"]}, "unpaired_electrons": {"+3": null, "+2": 1, "+1": null, "0": 1, "-1": 0}, "capture_of_a_carrier": {"charge_before": 0, "captures": "electron", "zero_phonon_line_eV": 3.75, "relaxation_energy_eV": null, "mean_phonon_energy_meV": null, "huang_rhys_factor": null, "classical_barrier_to_nonradiative_capture_eV": null, "emission_peak_if_radiative_eV": null, "emission_width_at_300_K_eV": null}}, "structure": {"cell": {"a": 16.613, "b": 7.374, "c": 7}, "sites": [["N", "8g", 0.1782, 0.238, 0.25], ["H", "8f", 0, 0.5167, 0.6261], ["H", "8g", 0.1764, 0.3792, 0.25], ["H", "8g", 0.2373, 0.1919, 0.25], ["H", "16h", 0.1477, 0.1944, 0.1301], ["Al", "4a", 0, 0, 0], ["C", "4c", 0, 0.5726, 0.25], ["P", "8g", 0.0885, 0.7166, 0.25], ["O", "8g", 0.1652, 0.6086, 0.25], ["O", "16h", 0.0807, 0.1639, 0.5701], ["F", "4c", 0, 0.0935, 0.25]], "relaxed_in": "r²SCAN+rVV10", "starting_structure": "a measured one from the Crystallography Open Database"}, "ground_state": {"method": "r²SCAN+rVV10", "program": "our DFT code", "energy_above_hull_meV_per_atom": 0, "magnetic_order": "none"}, "notes_on_the_results": {"notes": ["Aligned by the mean electrostatic potential, HSE06's valence-band top lies 0.71 eV below r²SCAN+rVV10's, and its conduction-band bottom 0.45 eV above r²SCAN+rVV10's, whose gap is 6.17 eV with the supercell's settings. Unless it is said below, a deep level stays put while those edges move, so its depth changes by that edge's shift.", "The formation energies and levels are from single points in our DFT code with r²SCAN+rVV10, at the same k-point, on the structures that VASP relaxed: the perfect cell's and the defect's at charges of +3, +2, +1, 0 and −1. The elements' energies are our DFT code's too, as the chemical potentials are. The structures, the spins, the orbitals that decide which states count and the relaxation that follows a capture are VASP's. So are r²SCAN's own gap and band edges above, and the energy by which the perfect crystal traps a carrier, which therefore compares only roughly with the energies here.", "At a charge of −1, it has 2 Al at 2.21 Å and 6 H at 2.52 to 2.63 Å, where F had 2 Al at 1.88 Å and 4 H at 2.70 Å, and lies 0.6 Å off the site. At a charge of 0, with one unpaired electron and 80% of the atoms' spin on one S, it has 2 Al at 2.31 Å, 6 H at 2.58 to 2.68 Å and 4 O at 2.79 Å, where F had 2 Al at 1.88 Å, 4 O at 2.66 Å and 4 H at 2.70 Å, and lies 0.5 Å off the site. At a charge of +1, it has 1 O at 1.83 Å, where F had 2 Al at 1.88 Å (of which 2 Al are now 2.37 to 2.70 Å away), and lies 0.8 Å off the site. At a charge of +2, with one unpaired electron and 70% of the atoms' spin on one S, it has 1 O at 1.68 Å, where F had 2 Al at 1.88 Å (of which 2 Al are now 2.53 to 3.03 Å away), and lies 1.2 Å off the site, and 2 H atoms have moved 0.6 to 0.8 Å away from the defect's site. At a charge of +3, it has 2 O at 1.63 to 1.69 Å, where F had 2 Al at 1.88 Å (of which 2 Al are now 2.46 to 3.43 Å away), and lies 1.3 Å off the site, and one Al atom has moved 0.9 Å away from the defect's site.", "By these energies the crystal can't form from F₂, H₂, N₂ and O₂ at 1000 K and 1 bar (−1.09 eV for F, −0.71 eV for H, −1.03 eV for N and −1.10 eV for O), so the growth that needs the least of those gases is taken, whether or not it is the best.", "At a charge of 0 the defect can capture an electron from the conduction-band bottom, which frees 3.75 eV. The energy that the atoms then give to phonons is too sensitive to the small forces that were left on the initial structure, so it isn't given, and nor is what follows from it. Any error in HSE06's gap passes into these energies. The electron is taken from its band's edge, though by this method it first traps itself in this crystal, by 0.49 eV, which would lower the zero-phonon line by as much.", "With the Fermi level near enough to the valence-band top, or less than 0.53 eV below the conduction-band bottom, its energy may be below zero, and if so it would form until it had pushed the Fermi level back.", "The size correction reaches 3.5 eV, so the energy at a charge of +3 and +2 is less sure. By this method, the last hole at a charge of +3 and +2 is bound hardly more deeply, if at all, than one that traps itself in the perfect crystal, which gains 1.06 eV with its self-interaction avoided. So it may belong or pass to the host, and those charges may not be stable. Only the nearest neighbours are listed, so longer bonds may be left out. HSE06 often makes so wide a gap too narrow, by a few tenths of an eV or, in the widest, by over 2 eV, so levels may lie further from one edge or both than is given, and one just inside the true gap may be missed. The edges' error also passes into the formation energies of charged states, and of those with a shallow or localised carrier.", "At one or more charges, the potentials at the distant atoms, on which the correction for the supercell's size is aligned, disagree among themselves. So that correction is unusually uncertain there, and the values that it's likeliest to spoil aren't given.", "With two or more holes, this defect may have a lower structure than the search found, since the atoms around it can then bond or move in more ways than were tried. So the values that this is likeliest to change aren't given, and the others are for the structures that were found."]}, "run_times": {"this_property": ["Our DFT code, r²SCAN single point (46 atoms, 24 k-points): 11 s on 4 vCPUs (AMD EPYC).", "Our DFT code, r²SCAN single point (46 atoms, 90 k-points): 11 s on 16 vCPUs (AMD EPYC).", "Our DFT code, r²SCAN single point with band energies, 2 runs (46 atoms, 24 k-points): 8 s (bands at 18 k-points) and 11 s (bands at 33 k-points) on 16 vCPUs (AMD EPYC).", "Our DFT code, HSE06 single point with band energies (46 atoms, 3×3×3 k-mesh, bands at 2 k-points): 2.1 min on 16 vCPUs (AMD EPYC).", "Our DFT code, r²SCAN single point with band energies (46 atoms, 48 k-points, bands at 4 k-points): 8 s on 16 vCPUs (AMD EPYC).", "Our DFT code, r²SCAN DFPT Γ-point phonons, permittivity and Born charges with their ground state (46 atoms, 24 k-points, further k-points of its own for the field's response): 65 s on 16 vCPUs (AMD EPYC).", "pydefect, finite-size charge corrections, 17 runs: 2 to 4 s each on 4 vCPUs, summing to 42 s.", "Our DFT code, r²SCAN+rVV10 single point, 6 runs (92 atoms, 1 k-point): from 28 s to 59 s (spin-polarised) on 4 vCPUs (Intel Xeon), summing to 4.0 min.", "Our DFT code, r²SCAN+rVV10 single point with band energies (46 atoms, 48 k-points, bands at 4 k-points): 46 s on 4 vCPUs (Intel Xeon).", "Its runs, timed or not, include those on the perfect crystal, and any on an element, but not those behind its hull of competing phases."]}}